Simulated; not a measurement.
{"title": "Infrared bands before and after a step. First ligand exchange, on hydroxylated α-Al₂O₃(1-102), with 4.1 terminal OH and 4.1 bridging OH per nm²: HfCl₄ binds at O–H and loses Cl as HCl", "sort": "first ligand exchange", "process": "Steps of this sort occur in a precursor's half-cycle of atomic layer deposition. These molecules and this surface are one of many combinations that were calculated for comparison, and need not be a working process.", "equation": "O–H* + HfCl₄ → O–HfCl₃* + HCl", "notation": "A star marks what is bound to the surface.", "surface": "hydroxylated α-Al₂O₃(1-102), with 4.1 terminal OH and 4.1 bridging OH per nm²", "molecules": ["HfCl₄, hafnium tetrachloride", "HCl, hydrogen chloride"], "series": [{"series": "on several surfaces: HfCl₄ binds at X–H and loses Cl as HCl", "what_changes": "the surface", "here": "hydroxylated α-Al₂O₃(1-102), with 4.1 terminal OH and 4.1 bridging OH per nm²"}, {"series": "on hydroxylated α-Al₂O₃(1-102), with 4.1 terminal OH and 4.1 bridging OH per nm²: MCl₄ binds at O–H and loses Cl as HCl", "what_changes": "the central atom M", "here": "Hf"}, {"series": "on hydroxylated α-Al₂O₃(1-102), with 4.1 terminal OH and 4.1 bridging OH per nm²: HfL₄ binds at O–H and loses L as HL", "what_changes": "the ligand L", "here": "Cl"}], "method": {"structures": "The slab was cut from the bulk crystal, with 3 layers of five planes, of which the lowest is held. Water was split on it, at places that were sought with the learned potential PET-MAD and ranked in r²SCAN+rVV10. Its back has the same ending, which is held too. The cell has r²SCAN+rVV10's own lattice constants. A learned potential (or in a few steps a rule) proposed the step's product, and r²SCAN+rVV10 in our DFT code relaxed it and the surface before the step. Lower forms may exist. The periodic cell is 10.80 by 11.29 Å at 87°, with about 10 Å of vacuum along z. For this record each method relaxed all but the 65 held atoms again, in that same cell, by our quasi-Newton optimiser on VASP's forces, to 0.015 eV/Å unless a doubt says otherwise.", "dft": "Plane-wave PAW DFT in VASP 6.6.1, with a cutoff of 520 eV, the Γ point alone, Gaussian smearing of 0.01 eV, a dipole correction, and no spin unless a note says so. A value is r²SCAN+rVV10's unless it names another method.", "vibrations": "Each method's force constants are from central differences of its forces, at ±0.03 Å, or ±0.015 Å for an H on C, N, O, F or another H. Only the atoms whose positions are listed move: the added and the reacting groups, some other groups whose bond to H the step stretches, shortens or turns, and some of the atoms that hold them. The others are held in place, and atoms that a translation of the slab relates share their constants.", "bands": "A band gathers nearby modes with one assignment, and gives their summed intensity and their mean wavenumber, weighted by the intensities of r²SCAN+rVV10's modes. Another method's modes, and those with every moving H replaced by D, are matched by overlap, and left out where that is poor. Modes under 300 cm⁻¹ aren't given, nor the slab's own, nor most that are dark because like groups move out of phase. A band's coupling is the kinetic energy that the held neighbours would have as free masses, as a share of its own. It's stated from 4%, where the band is less sure, and the band is left out from 8%, or from 30% for a ligand's own motion. Some that are given still lie among the slab's own phonons, and would mix with them.", "assignments": "Our code makes the assignments, by each bond's share of the potential energy and the bends' kinetic energies. Shares are rough for bends, and for bonds in a ring or a bridge, so a name with a share under half is unsure too. “On” lists a group's bonded neighbours, and a dash says nothing of a bond's order. Symmetric and antisymmetric compare a bridge's bonds to like atoms, and otherwise the like bonds of the atom that is named first. A skeletal bend changes the directions of the named atom's bonds to heavy atoms. Its share is scaled down above 1100 cm⁻¹, where such motion is mostly recoil. A group is called hydrogen-bonded if its H points towards a C, N, O or F within 2.2 Å, and weakly so within 2.6 Å. Those limits are 2.3 and 2.9 Å for a heavier chalcogen or halogen, and 1.8 and 2.05 Å for a hydride. A force constant is the Cartesian one between the bond's two atoms, along the bond, and not a valence one.", "intensities": "An intensity is the usual double-harmonic one, per mole of cells, for only the named directions of the field. The normal one is from the slope of the whole cell's dipole, so it includes the slab's screening, and is that for a field in the vacuum. That slope is found from the forces in fields of ±0.1 V/Å in PBEsol, and otherwise from the displacements. The in-plane one sums both directions, from PBEsol's Born charges by perturbation theory, with no dipole correction. These are rough on so few k-points, and what their sum misses zero by is taken off the slab's own heavy atoms.", "anharmonicity": "“With anharmonicity” is an estimate for stretches of H, which takes each bond as a Morse oscillator whose exponent is from DFT's forces at ±0.06 Å, with one exponent for all of a carbon's H. It's rough for hydrogen-bonded groups."}, "known_errors": ["Against 27 measured bands of groups on oxides and nitrides, mostly as powders or films, r²SCAN+rVV10's wavenumbers (with anharmonicity for stretches of H, and otherwise harmonic) are a median 1.5% off, or 27 cm⁻¹, with 11 too high. 25 are within 6%, and the worst is 9% off. Of 24 differences of 20 cm⁻¹ or more between like bands, 19 have the right sign, and their median error is 60%. 2 more measured bands couldn't be matched with a calculated one. 1 hadn't finished, and couldn't turn the verdict. That missed our marks, which were a median of 2.5%, nine in ten within 6%, four signs in five, and differences to 50%.", "Intensities weren't checked on surfaces. In 21 measured bands of 8 small gases, r²SCAN+rVV10's are a median 18% off, and lie between 0.7 and 1.6 times the measured ones, which are themselves unsure by 10 to 20%.", "The former's intensities of over 10 km/mol changed by a median of under 1% (at most 87%).", "The former's intensities of over 10 km/mol changed by a median 3% (at most 25%).", "Wavenumbers are unscaled, and are for this one structure at rest, with its periodic images moving in phase. Overtones, Fermi resonances, line widths, temperature, other conformers and sites, and coupling to groups that are held are all left out."], "before_the_step": {"moving_atoms": "Al₄H₈O₈", "modes_given": "20 of 60", "bands": [{"assignment": "O–H stretch of OH on Al", "at": "O172 O173 O174 O175", "modes": 4, "harmonic_per_cm": {"r²SCAN+rVV10": 3855, "rev-vdW-DF2": 3731, "PBEsol": 3758}, "with_anharmonicity_per_cm": 3670, "harmonic_with_D_per_cm": 2807, "bond_Å": {"r²SCAN+rVV10": 0.958, "rev-vdW-DF2": 0.969, "PBEsol": 0.968}, "force_constant_eV_per_Å2": 51.0}, {"assignment": "O–H stretch of hydrogen-bonded OH on three Al", "at": "O161 O162 O164 O165", "modes": 4, "harmonic_per_cm": {"r²SCAN+rVV10": 2860, "rev-vdW-DF2": 2676, "PBEsol": 2384}, "range_per_cm": [2857, 2868], "with_anharmonicity_per_cm": 2522, "harmonic_with_D_per_cm": 2090, "bond_Å": {"r²SCAN+rVV10": 1.013, "rev-vdW-DF2": 1.03, "PBEsol": 1.053}, "force_constant_eV_per_Å2": 28.9, "hydrogen_bond": "1.65 Å from H to O"}, {"assignment": "bend of OH on three Al", "at": "O161 O162 O164 O165", "modes": 4, "harmonic_per_cm": {"r²SCAN+rVV10": 1236, "rev-vdW-DF2": 1237, "PBEsol": 1275}, "range_per_cm": [1228, 1258], "harmonic_with_D_per_cm": 910}, {"assignment": "bend of OH on three Al", "at": "O161 O162 O164 O165", "modes": 4, "harmonic_per_cm": {"r²SCAN+rVV10": 1109, "rev-vdW-DF2": 1087, "PBEsol": 1148}, "range_per_cm": [1106, 1111], "harmonic_with_D_per_cm": 801}, {"assignment": "bend of OH on Al", "at": "O172 O173 O174 O175", "modes": 4, "harmonic_per_cm": {"r²SCAN+rVV10": 758, "rev-vdW-DF2": 746, "PBEsol": 750}, "range_per_cm": [755, 768], "harmonic_with_D_per_cm": 588}], "strongest_left_out_for_their_coupling": ["antisymmetric Al–O stretch of OH on three Al", "torsion of OH on Al", "Al–O stretch of OH on Al", "Al–O stretch of OH on three Al", "skeletal bend at Al on six O", "symmetric Al–O stretch of OH on three Al"], "positions_Å": "Al151 6.46 2.04 15.73; Al153 2.28 4.30 15.73; Al154 10.65 -0.21 15.73; Al155 14.83 -2.46 15.73; O161 16.72 -2.47 15.95; O162 8.35 2.04 15.95; O164 -0.02 6.55 15.95; O165 12.54 -0.21 15.95; H166 17.11 -3.12 16.62; H168 12.93 -0.87 16.62; H169 0.37 5.89 16.62; H170 8.75 1.39 16.62; O172 9.94 0.44 17.24; O173 5.76 2.69 17.24; O174 1.57 4.95 17.24; O175 14.13 -1.82 17.24; H177 9.81 -0.16 17.98; H178 5.63 2.10 17.98; H179 1.44 4.35 17.98; H180 14.00 -2.41 17.98"}, "after_the_step": {"moving_atoms": "Al₇HfH₇O₈Cl₃", "modes_given": "18 of 78", "bands": [{"assignment": "O–H stretch of OH on Al", "at": "O174", "modes": 1, "harmonic_per_cm": {"r²SCAN+rVV10": 3869, "rev-vdW-DF2": 3739, "PBEsol": 3744}, "with_anharmonicity_per_cm": 3683, "harmonic_with_D_per_cm": 2818, "bond_Å": {"r²SCAN+rVV10": 0.957, "rev-vdW-DF2": 0.968, "PBEsol": 0.969}, "force_constant_eV_per_Å2": 51.5}, {"assignment": "O–H stretch of weakly hydrogen-bonded OH on Al", "at": "O173", "modes": 1, "harmonic_per_cm": {"r²SCAN+rVV10": 3838, "rev-vdW-DF2": 3709, "PBEsol": 3685}, "with_anharmonicity_per_cm": 3650, "harmonic_with_D_per_cm": 2793, "bond_Å": {"r²SCAN+rVV10": 0.959, "rev-vdW-DF2": 0.969, "PBEsol": 0.972}, "force_constant_eV_per_Å2": 50.3, "hydrogen_bond": "2.49 Å from H to Cl"}, {"assignment": "O–H stretch of OH on Al and Hf", "at": "O172", "modes": 1, "harmonic_per_cm": {"r²SCAN+rVV10": 3799, "rev-vdW-DF2": 3671, "PBEsol": 3705}, "with_anharmonicity_per_cm": 3612, "harmonic_with_D_per_cm": 2766, "bond_Å": {"r²SCAN+rVV10": 0.962, "rev-vdW-DF2": 0.973, "PBEsol": 0.972}, "force_constant_eV_per_Å2": 49.4}, {"assignment": "O–H stretch of OH on three Al", "at": "O162", "modes": 1, "harmonic_per_cm": {"r²SCAN+rVV10": 3761, "rev-vdW-DF2": 3637, "PBEsol": 3654}, "with_anharmonicity_per_cm": 3574, "harmonic_with_D_per_cm": 2737, "bond_Å": {"r²SCAN+rVV10": 0.964, "rev-vdW-DF2": 0.975, "PBEsol": 0.975}, "force_constant_eV_per_Å2": 47.9}, {"assignment": "O–H stretch of OH on Al and Hf", "at": "O175", "modes": 1, "harmonic_per_cm": {"r²SCAN+rVV10": 3688, "rev-vdW-DF2": 3558, "PBEsol": 3540}, "with_anharmonicity_per_cm": 3497, "harmonic_with_D_per_cm": 2681, "normal_intensity_km_per_mol": {"r²SCAN+rVV10": 1.2, "rev-vdW-DF2": 0.8, "PBEsol": 0.4}, "bond_Å": {"r²SCAN+rVV10": 0.969, "rev-vdW-DF2": 0.98, "PBEsol": 0.982}, "force_constant_eV_per_Å2": 45.8}, {"assignment": "O–H stretch of hydrogen-bonded OH on three Al", "at": "O161", "modes": 1, "harmonic_per_cm": {"r²SCAN+rVV10": 2768, "rev-vdW-DF2": 2590, "PBEsol": 2188}, "with_anharmonicity_per_cm": 2407, "harmonic_with_D_per_cm": 2024, "bond_Å": {"r²SCAN+rVV10": 1.018, "rev-vdW-DF2": 1.035, "PBEsol": 1.067}, "force_constant_eV_per_Å2": 27.2, "hydrogen_bond": "1.61 Å from H to O"}, {"assignment": "O–H stretch of hydrogen-bonded OH on three Al", "at": "O164", "modes": 1, "harmonic_per_cm": {"r²SCAN+rVV10": 2707, "rev-vdW-DF2": 2518, "PBEsol": 2096}, "harmonic_with_D_per_cm": 1980, "bond_Å": {"r²SCAN+rVV10": 1.022, "rev-vdW-DF2": 1.04, "PBEsol": 1.075}, "force_constant_eV_per_Å2": 26.0, "hydrogen_bond": "1.61 Å from H to O"}, {"assignment": "bend of OH on three Al", "at": "O161 O164", "modes": 3, "harmonic_per_cm": {"r²SCAN+rVV10": 1225, "rev-vdW-DF2": 1218, "PBEsol": 1277}, "range_per_cm": [1211, 1246], "by_field_per_cm": {"normal": 1230, "in_plane": 1225}, "harmonic_with_D_per_cm": 898}, {"assignment": "bend of OH on three Al", "at": "O161", "modes": 1, "harmonic_per_cm": {"r²SCAN+rVV10": 1126, "rev-vdW-DF2": 1105, "PBEsol": 1182}, "harmonic_with_D_per_cm": 811}, {"assignment": "bend of OH on Al and Hf", "at": "O175", "modes": 1, "harmonic_per_cm": {"r²SCAN+rVV10": 986, "rev-vdW-DF2": 954, "PBEsol": 935}, "harmonic_with_D_per_cm": 748}, {"assignment": "bend of OH on three Al", "at": "O162", "modes": 1, "harmonic_per_cm": {"r²SCAN+rVV10": 945, "rev-vdW-DF2": 927, "PBEsol": 907}, "harmonic_with_D_per_cm": 727, "normal_intensity_km_per_mol": {"r²SCAN+rVV10": 0.9, "rev-vdW-DF2": 0.6, "PBEsol": 0.6}}, {"assignment": "bend of OH on Al and Hf", "at": "O172", "modes": 1, "harmonic_per_cm": {"r²SCAN+rVV10": 853, "rev-vdW-DF2": 832, "PBEsol": 819}}, {"assignment": "bend of OH on Al", "at": "O173", "coupling_percent": 4, "modes": 1, "harmonic_per_cm": {"r²SCAN+rVV10": 780, "rev-vdW-DF2": 772, "PBEsol": 799}, "harmonic_with_D_per_cm": 587}, {"assignment": "bend of OH on Al", "at": "O174", "modes": 1, "harmonic_per_cm": {"r²SCAN+rVV10": 745, "rev-vdW-DF2": 740, "PBEsol": 759}, "harmonic_with_D_per_cm": 573}, {"assignment": "Al–O stretch of O on three Al and Hf", "at": "O165", "share_percent": 25, "mixed_with": "Al–O stretch of OH on Al (17%)", "coupling_percent": 8, "modes": 1, "harmonic_per_cm": {"r²SCAN+rVV10": 651, "rev-vdW-DF2": 627, "PBEsol": 631}, "bond_Å": {"r²SCAN+rVV10": 1.878, "rev-vdW-DF2": 1.885, "PBEsol": 1.881}, "force_constant_eV_per_Å2": 5.1}, {"assignment": "bend of OH on three Al", "at": "O162", "share_percent": 26, "mixed_with": "Al–O stretch of O on three Al and Hf (19%)", "coupling_percent": 7, "modes": 1, "harmonic_per_cm": {"r²SCAN+rVV10": 638, "rev-vdW-DF2": 606, "PBEsol": 605}}], "strongest_left_out_for_their_coupling": ["antisymmetric Al–O stretch of OH on three Al", "Al–O stretch of OH on Al", "skeletal bend at Al on six O", "torsion of OH on Al", "Al–O stretch of OH on three Al", "symmetric Al–O stretch of OH on three Al"]}, "difference_spectrum": {"about": "r²SCAN+rVV10's harmonic spectrum of the moving groups alone, after the step less before, for a field along the normal, with Gaussian lines 20 cm⁻¹ wide at half height. These are its largest peaks above 1050 cm⁻¹ that come from the bands given, each as the km/mol of one line of the same height. A band that only shifts makes a loss beside a gain, though one of the two can be too low or too weak to be listed. Gases aren't included. Nor are any groups that were held, whose intensities can change by as much or more, as an adsorbate screens or turns them.", "peaks": [{"per_cm": 3876, "mostly": "O–H stretch of OH on Al"}, {"per_cm": 3855, "mostly": "O–H stretch of OH on Al"}, {"per_cm": 3833, "mostly": "O–H stretch of weakly hydrogen-bonded OH on Al"}, {"per_cm": 3799, "mostly": "O–H stretch of OH on Al and Hf"}, {"per_cm": 3761, "mostly": "O–H stretch of OH on three Al"}, {"per_cm": 2860, "mostly": "O–H stretch of hydrogen-bonded OH on three Al"}, {"per_cm": 2768, "mostly": "O–H stretch of hydrogen-bonded OH on three Al"}, {"per_cm": 2707, "mostly": "O–H stretch of hydrogen-bonded OH on three Al"}, {"per_cm": 1235, "mostly": "bend of OH on three Al"}, {"per_cm": 1212, "mostly": "bend of OH on three Al"}, {"per_cm": 1132, "mostly": "bend of OH on three Al"}, {"per_cm": 1109, "mostly": "bend of OH on three Al"}], "held_groups": "By PBEsol's forces in fields of ±0.1 V/Å, and with each bond as a local mode, the held bonds' stretches' summed normal intensity goes from 194 to 154 km/mol for 2 O–H."}, "run_times": ["r²SCAN+rVV10 relaxation in VASP, after a rough warm-up in PBEsol, 2 runs (180 to 183 atoms): 1,597 to 1,629 s each on 32 vCPUs (AMD EPYC, Intel Xeon).", "r²SCAN+rVV10 force constants and dipole derivatives by finite differences in VASP, after a rough warm-up in PBEsol, 13 runs (180 to 183 atoms): 1,942 to 7,608 s each on 32 vCPUs (AMD EPYC, Intel Xeon).", "rev-vdW-DF2 relaxation in VASP, after a rough warm-up in PBEsol, 2 runs (180 to 183 atoms): 1,313 to 1,864 s each on 16 vCPUs (AMD EPYC).", "rev-vdW-DF2 force constants and dipole derivatives by finite differences in VASP, after a rough warm-up in PBEsol, 10 runs (180 to 183 atoms): 1,262 to 11,849 s each on 16 vCPUs (AMD EPYC, Intel Xeon).", "PBEsol relaxation in VASP, after a rough warm-up in PBEsol, 2 runs (180 to 183 atoms): 985 to 1,484 s each on 16 vCPUs (AMD EPYC).", "PBEsol force constants and dipole derivatives by finite differences in VASP, after a rough warm-up in PBEsol, 10 runs (180 to 183 atoms): 822 to 6,757 s each on 16 vCPUs (AMD EPYC, Intel Xeon).", "PBEsol Born charges by perturbation theory in VASP, after a rough warm-up in PBEsol, 2 runs (180 to 183 atoms): 4,343 to 16,378 s each on 16 vCPUs (Intel Xeon).", "PBEsol forces in two fields along the normal in VASP, after a rough warm-up in PBEsol, 2 runs (180 to 183 atoms): 637 to 878 s each on 16 vCPUs (AMD EPYC)."]}